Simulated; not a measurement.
{"formula": "Sr2Pd3CuAs4", "space_group": "P-4m2", "property": "Bader charges", "method": {"name": "r²SCAN, with Bader's analysis of the density", "program": "our DFT code", "known_error": "In our tests on over 100 crystals, our DFT code's and VASP's mean charges of an element differed by 0.01 e in the median, and by about 0.3 e at most, in perchlorates, where our DFT code's match a calculation with all the electrons."}, "notes": ["Sites are numbered by element in the order of the structure's list, and are given only where an element's atoms differ by 0.05 e or more.", "A Bader charge is not an oxidation state: in a salt it's usually smaller, and in an alloy it also counts how the atoms share the space.", "Our own script averages the atoms' charges, and gives any maximum of the density on a bond between two like atoms of a non-metal or metalloid to those atoms.", "Electrons between the atoms, as in an electride, count as an atom's unless the density has a maximum there."], "values": {"mean_charges_e": {"Sr": 1.43, "Pd": -0.42, "Cu": 0.14, "As": -0.43}, "charges_of_unlike_sites_e": {"Pd1": -0.37, "Pd2": -0.45, "As1": -0.23, "As2": -0.22, "As3": -0.64}, "mean_basin_volumes_Å3": {"Sr": 18.2, "Pd": 20.0, "Cu": 15.1, "As": 21.5}}, "structure": {"cell": {"a": 4.408, "c": 10.155}, "sites": [["Sr", "2g", 0, 0.5, 0.2478], ["Pd", "1a", 0, 0, 0], ["Pd", "2g", 0, 0.5, 0.6218], ["Cu", "1b", 0.5, 0.5, 0], ["As", "1c", 0.5, 0.5, 0.5], ["As", "1d", 0, 0, 0.5], ["As", "2g", 0, 0.5, 0.8701]], "relaxed_in": "r²SCAN", "starting_structure": "a calculated one from the Alexandria database"}, "ground_state": {"method": "r²SCAN", "program": "our DFT code", "energy_above_hull_meV_per_atom": 16, "magnetic_order": "none"}, "run_times": {"this_property": ["Our DFT code, r²SCAN single point with Bader charges (10 atoms, 432 k-points): 37 s on 4 vCPUs (AMD EPYC)."]}}